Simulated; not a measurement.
{"formula": "NaAg2LuF8", "space_group": "I422", "property": "effective masses", "method": {"name": "r²SCAN without spin–orbit coupling or phonons, as the bare bands' conductivity masses, averaged over each edge's carriers at 300 K", "program": "The DFT code and BoltzTraP2 26.3.1"}, "notes": ["A carrier's mass is the harmonic mean over directions.", "The distance to the next band is the least at one k-point, among the states within 0.1 eV of the edge.", "Spin–orbit coupling on its heavy atoms can change the masses markedly.", "r²SCAN puts lutetium's filled 4f level too high, so it may form the valence top here or mix into it, where a real crystal's doesn't.", "The moments are held in their order, which a real crystal may have lost at 300 K. Another order, even of nearly the same energy, can halve or double a heavy mass.", "Values are capped at 50 mₑ. A heavier mass is only rough, and the interpolation's noise can make it far too light.", "The remaining notes are on the crystal's structure and ground state.", "r²SCAN can choose the wrong magnetic order, or give one to a crystal that really has none."], "caution": "Some of these results are doubtful; see the notes after them.", "values": {"electron_mass_mₑ": "over 50", "electron_masses_by_direction_mₑ": {"in the ab plane": "over 50", "along c": 29}, "electron_density_of_states_mass_mₑ": 38, "effective_density_of_conduction_states_at_300_K_per_cm3": 5.9e+21, "distance_to_the_next_conduction_band_of_its_spin_eV": 0.0, "hole_mass_mₑ": "over 50", "hole_masses_by_direction_mₑ": {"in the ab plane": "over 50", "along c": "over 50"}, "hole_density_of_states_mass_mₑ": 38, "effective_density_of_valence_states_at_300_K_per_cm3": 6e+21, "distance_to_the_next_valence_band_of_its_spin_eV": 0.0}, "structure": {"cell": {"a": 5.436, "c": 10.759}, "sites": [["Na", "2a", 0, 0, 0], ["Ag", "4d", 0, 0.5, 0.25], ["Lu", "2b", 0, 0, 0.5], ["F", "16k", 0.1832, 0.2908, 0.6147]], "relaxed_in": "r²SCAN", "starting_structure": "a calculated one, made by putting other elements into a structure from the Materials Project or the Crystallography Open Database and relaxing it with the learned potential PET-OMat"}, "ground_state": {"method": "r²SCAN", "program": "dft", "energy_above_hull_meV_per_atom": 1, "magnetic_order": "antiferromagnetic"}, "notes_on_the_results": {"notes": ["Electrons: 98 mₑ in the ab plane and 29.4 along c, with a harmonic mean of 55. Their density-of-states mass, with all bands and valleys, is 38.3 mₑ. Two bands of one spin meet at the edge, to within 5 meV.", "Holes: 80 mₑ in the ab plane and 55 along c, with a harmonic mean of 70. Their density-of-states mass, with all bands and valleys, is 38.5 mₑ. At the edge's own wavevector, the next band of its spin lies 0.02 eV lower. Among the states within 0.1 eV of the edge, that vertical distance falls to zero.", "The gap of these bands, 1.40 eV, is well under HSE06's, 3.19, so their edges may be other states than the real ones, or have other shapes.", "The magnetic cell is twice as large as the crystal's primitive cell. That folds the bands, so the next band can be the same one, brought from another wavevector.", "The remaining notes are on the crystal's structure and ground state.", "Without a U, the gap in r²SCAN of a compound with moments on an open d shell can be several times too narrow."], "on_the_method": {"known_error": "We have no test on magnets or on bands as narrow as its electrons' and holes', whose masses depend strongly on the functional, and whose real carriers often hop as small polarons."}}, "run_times": {"this_property": ["r²SCAN single point with band energies, 7 runs (24 atoms, 128 k-points, spin-polarised): from 15 s (bands at 2 k-points) to 2.0 min (bands at 160 k-points) on 16 vCPUs, summing to 7.9 min.", "BoltzTraP2, band interpolation and Boltzmann transport (24 atoms, 10 bands, 52 irreducible k-points): 4 s on 4 vCPUs (AMD EPYC).", "Together these used 2.1 vCPU-hours."]}}